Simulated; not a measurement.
{"formula": "Zn3Te2Se", "space_group": "Cc", "property": "surface energy and band edges", "of": {"face": "(0 0 1)", "terminations": ["2 Zn, with Te2Se at 0.81 Å beneath it as cut", "Zn, with Te2Se at 2.48 Å beneath it as cut"]}, "method": {"name": "r²SCAN+rVV10 on a slab", "program": "dft"}, "notes": ["The cut parts a slightly buckled plane of atoms, and a face that ends in the whole plane can have very different values.", "The cut breaks 8.7 Zn–Te (2.62 to 2.64 Å) and 2.2 Zn–Se (2.46 Å) bonds per nm², for the two new faces together.", "The slab's two sides differ, so its energy and stress are their means, and any pair of numbers is in the order of the terminations.", "The slab is bare and stoichiometric. A learned potential (PET-OMat) chose its cut.", "The values leave out spin–orbit coupling.", "The remaining notes are on the crystal's structure and ground state.", "The gap in r²SCAN+rVV10 is typically 20 to 30% too narrow, by our tests.", "With spin–orbit coupling a gap in r²SCAN+rVV10 is usually too narrow, so it needn't be nearer the real one than the gap without."], "caution": "Some of these results are doubtful; see the notes after them.", "values": {"mean_surface_energy_J_per_m2": null, "ionisation_energy_eV": null, "electron_affinity_eV": null}, "structure": {"cell": {"a": 7.269, "b": 12.589, "c": 7.265, "beta": 109.43}, "sites": [["Zn", "4a", 0, 0.0751, 0], ["Zn", "4a", 0.0044, 0.2396, 0.5187], ["Zn", "4a", 0.0268, 0.4165, 0.0199], ["Te", "4a", 0.3847, 0.0846, 0.1374], ["Te", "4a", 0.3854, 0.253, 0.6371], ["Se", "4a", 0.3853, 0.42, 0.1382]], "relaxed_in": "r²SCAN+rVV10", "starting_structure": "a calculated one from the Alexandria database", "slab": {"atoms": 36, "thickness_A": 20.6, "surface_cell": {"a": 7.27, "b": 7.27, "gamma": 60.0}}}, "ground_state": {"method": "r²SCAN+rVV10", "program": "dft", "energy_above_hull_meV_per_atom": 13, "magnetic_order": "none"}, "notes_on_the_results": {"notes": ["As cut, the slab has an electric field inside, from a polar cut or from charge that passes between its sides, and it wasn't relaxed. Another termination of this face needn't have one. Such a field tilts a slab's levels, and makes its energy depend on its thickness. So its figures are unreliable, and none is given as a value."], "on_the_method": {"known_error": "None applies, since it gives no value."}}, "run_times": {"this_property": ["The learned potential PET-OMat, first guess at the structure, which DFT may not use (12 atoms): 8 s on 4 vCPUs (Intel Xeon).", "The learned potential PET-OMat, screening and relaxations of candidate slabs, 4 runs (at most 128 atoms): from 65 s (1 face) to 6.5 min (15 faces) on 16 vCPUs, summing to 11 min.", "r²SCAN+rVV10 single point, 20 runs: from 16 s (24 atoms, 24 k-points) to 9.3 min (192 atoms, 6 k-points, cell with vacuum) on 16 vCPUs (AMD EPYC), summing to 43 min.", "r²SCAN+rVV10 single point, 8 runs: from 12 s (12 atoms, 48 k-points) to 2.5 min (24 atoms, 9 k-points, cell with vacuum) on 4 vCPUs, summing to 5.4 min.", "r²SCAN+rVV10 single point (60 atoms, 4 k-points, cell with vacuum): 4 s on one H100 GPU.", "r²SCAN+rVV10 single point (192 atoms, 15 k-points, cell with vacuum): 14 min on 32 vCPUs (AMD EPYC).", "r²SCAN+rVV10 relaxation in a fixed cell, 3 runs (cell with vacuum, 4 steps): from 4 s (24 atoms, 9 k-points) to 5 s (60 atoms, 4 k-points) on one H100 GPU, summing to 13 s.", "r²SCAN+rVV10 relaxation in a fixed cell, 7 runs (cell with vacuum): from 35 s (36 atoms, 9 k-points, 4 steps) to 13 min (120 atoms, 2 k-points, 22 steps) on 16 vCPUs (AMD EPYC), summing to 32 min.", "r²SCAN+rVV10 single point with band energies, 4 runs (cell with vacuum): from 58 s (36 atoms, 9 k-points, bands at 20 k-points) to 6.5 min (96 atoms, 4 k-points, bands at 14 k-points) on 16 vCPUs (AMD EPYC), summing to 13 min.", "r²SCAN+rVV10 single point with band energies, 2 runs (12 atoms, bands at 1 k-point): 18 s (3×3×3 k-mesh) and 19 s (36 k-points) on 4 vCPUs (AMD EPYC).", "r²SCAN+rVV10 single point with band energies (192 atoms, 6 k-points, bands at 10 k-points, cell with vacuum): 14 min on 32 vCPUs (AMD EPYC).", "HSE06 single point with band energies (12 atoms, 36 k-points, bands at 2 k-points): 41 s on 16 vCPUs (AMD EPYC).", "HSE06 single point, 3 runs (cell with vacuum): from 4.3 min (60 atoms, 1 k-point) to 7.7 min (24 atoms, 4 k-points) on 16 vCPUs (AMD EPYC), summing to 18 min.", "HSE06 single point (60 atoms, 2 k-points, cell with vacuum): 12 min on 32 vCPUs (AMD EPYC).", "HSE06 single point, out of memory (120 atoms, 2 k-points, cell with vacuum): 9 s on 16 vCPUs (AMD EPYC).", "Together these used 53 vCPU-hours and 17 s of an H100.", "These runs were for 6 cuts of its faces together."]}}